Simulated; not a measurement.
{"formula": "CoNb3Te8", "space_group": "P-6m2", "property": "plasma frequency and Fermi velocity", "method": {"name": "r²SCAN+rVV10", "program": "The DFT code and BoltzTraP2 26.3.1", "known_error": "In our tests on 28 metals, its plasma frequencies missed the measured ones by 13% in the median and were mostly too high, most of all in the magnets Fe and FeSn, at 1.7 and 2.6 times the measured."}, "notes": ["BoltzTraP2 interpolated the bands from 564 irreducible k-points. The sums over the Fermi surface are at 300 K, without spin–orbit coupling. The plasma frequency is Drude's, unscreened. All electrons are taken to have one mean free path λ, which isn't calculated. Correlations that make electrons heavier are left out.", "These are the figures of the magnetic order that is given, and can change much with that order.", "The remaining notes are on the crystal's structure and ground state.", "r²SCAN+rVV10 can give a metal moments that are too large, or that the real one lacks, and can choose the wrong order."], "caution": "The crystal's structure or ground state is in some doubt; see the notes after the results.", "values": {"plasma_frequency_eV": 2.13, "rms_fermi_velocity_1e5_m_per_s": 3.12, "resistivity_times_mean_free_path_1e-16_ohm_m2": 36.6, "lowest_plasma_frequency_eV": 0.72, "highest_plasma_frequency_eV": 2.56, "resistivity_times_mean_free_path_along_best_axis_1e-16_ohm_m2": 25.3, "resistivity_times_mean_free_path_along_worst_axis_1e-16_ohm_m2": 365, "spin_polarisation_of_current_percent": -1}, "structure": {"cell": {"a": 3.694, "c": 26.794}, "sites": [["Co", "1a", 0, 0, 0], ["Nb", "1d", "1/3", "2/3", 0.5], ["Nb", "2g", 0, 0, 0.2394], ["Te", "2g", 0, 0, 0.4319], ["Te", "2h", "1/3", "2/3", 0.0535], ["Te", "2i", "2/3", "1/3", 0.1716], ["Te", "2i", "2/3", "1/3", 0.3074]], "relaxed_in": "r²SCAN+rVV10", "starting_structure": "a calculated one, made by putting other elements into a structure from the Materials Project or the Crystallography Open Database and relaxing it with the learned potential PET-OMat"}, "ground_state": {"method": "r²SCAN+rVV10", "program": "dft", "energy_above_hull_meV_per_atom": 48, "magnetic_order": "ferrimagnetic", "kind_of_order_is_decided_in_this_method": false}, "notes_on_the_results": {"notes": ["The plasma frequency is 2.56 eV in the ab plane and 0.72 along c, with a root mean square of 2.13.", "The resistivity times λ is 25.3 × 10⁻¹⁶ Ω m² in the ab plane and 365 along c, with a harmonic mean of 36.6.", "The mean plasma frequency is 1.50 eV for the majority spin and 1.52 eV for the minority spin, which add in squares. In these sums the two spins have 0.21 and 0.26 states per eV and atom, with root-mean-square velocities of 3.28 and 2.99 × 10⁵ m/s. With one relaxation time, the current's spin polarisation is 1%, in favour of the minority spin.", "The remaining notes are on the crystal's structure and ground state.", "The magnetic order is undecided, since the lowest states are too close to rank with confidence.", "In its magnetic order, a distortion shifts atoms by up to 0.01 Å, which is averaged out in the structure that is given."]}, "run_times": {"this_property": ["r²SCAN+rVV10 single point with band energies, 7 runs (12 atoms, 392 k-points, spin-polarised): from 34 s (bands at 42 k-points) to 2.0 min (bands at 320 k-points) on 16 vCPUs (AMD EPYC), summing to 9.8 min.", "BoltzTraP2, band interpolation and Boltzmann transport, 4 runs (12 atoms, 13 bands): from 3 s (42 irreducible k-points) to 4 s (564 irreducible k-points) on 4 vCPUs (AMD EPYC), summing to 14 s.", "Together these used 2.6 vCPU-hours."]}}